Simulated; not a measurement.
{"material": "amorphous As₃₉Ge₂₆S₃₅", "nominal_atomic_percent": {"As": 39.0, "Ge": 26.0, "S": 35.0}, "how_its_cells_were_made": "A learned potential (a NEP) cooled 6 melts of about 100 atoms (starting temperature 1200 K) at 0.7 K/ps, under 0.3 GPa, and another, PET-MAD, annealed them. VASP, in r²SCAN+rVV10 without spin, then relaxed each glass's atoms and volume at 0 K. The melts were cooled under a load, which was chosen to bring six trial glasses near their measured densities. So fast a quench leaves more disorder than a real glass has, and the composition may really crystallise or unmix.", "cell": "Number 1 of 6. One cell's values scatter about the glass's.", "atoms_in_the_cell": {"As": 38, "Ge": 25, "S": 34}, "structure": {"method": "A learned potential's quench, last relaxed in r²SCAN+rVV10 by our DFT code.", "cubic_cell_side_angstrom": 13.418, "positions_angstrom": {"As": [[11.19, 0.53, 9.23], [12.65, 9.89, 1.27], [3.13, 0.06, 0.02], [12.52, 10.83, 8.54], [0.82, 9.09, 13.01], [10.73, 2.03, 12.47], [4.22, 0.82, 3.83], [1.24, 10.84, 11.3], [9.09, 7.7, 4.74], [13.4, 3.0, 10.19], [11.58, 4.17, 11.46], [1.02, 1.01, 5.36], [2.56, 10.46, 2.76], [9.95, 3.88, 9.57], [1.52, 6.87, 11.2], [7.26, 5.89, 12.62], [11.8, 2.8, 8.28], [2.56, 4.38, 3.71], [6.07, 13.09, 6.9], [9.28, 10.5, 2.4], [10.13, 10.59, 8.12], [0.78, 0.11, 0.68], [9.75, 12.99, 7.4], [9.29, 1.64, 10.45], [0.72, 4.76, 5.23], [1.48, 4.98, 9.53], [2.98, 9.09, 0.68], [0.47, 11.67, 2.38], [13.36, 11.2, 6.21], [3.5, 11.46, 12.06], [9.51, 12.34, 0.7], [13.22, 12.74, 12.01], [7.97, 7.84, 0.64], [2.06, 1.98, 3.35], [2.49, 6.89, 1.79], [5.25, 0.93, 8.84], [5.78, 8.34, 1.85], [3.78, 12.8, 5.83]], "Ge": [[4.86, 4.93, 4.88], [6.9, 6.81, 10.37], [12.92, 8.38, 8.6], [5.56, 10.1, 5.17], [4.88, 6.03, 1.92], [6.75, 1.66, 5.47], [12.72, 6.53, 1.52], [1.71, 5.39, 13.36], [4.83, 4.72, 8.15], [3.81, 12.53, 9.84], [11.04, 6.25, 4.21], [3.89, 12.46, 2.14], [10.56, 8.96, 6.31], [11.46, 11.3, 13.05], [7.09, 1.49, 0.12], [10.15, 3.32, 2.41], [8.83, 4.26, 5.45], [8.57, 9.68, 11.06], [10.19, 12.36, 3.73], [4.81, 3.54, 13.05], [3.12, 1.0, 7.6], [7.15, 11.36, 3.47], [11.54, 12.84, 5.74], [1.74, 6.08, 7.17], [5.97, 9.87, 8.79]], "S": [[11.0, 0.12, 1.98], [6.1, 2.53, 11.63], [4.02, 6.37, 6.79], [4.94, 3.2, 6.55], [3.51, 4.06, 9.82], [10.78, 9.92, 11.38], [1.51, 8.25, 7.62], [10.5, 5.83, 2.04], [5.17, 8.15, 10.06], [13.32, 4.42, 0.84], [12.28, 1.4, 4.94], [2.6, 3.36, 12.92], [5.65, 2.81, 1.52], [6.87, 5.03, 8.94], [12.79, 7.11, 10.5], [1.82, 13.32, 9.1], [7.33, 11.25, 9.98], [5.98, 11.91, 1.58], [8.06, 3.9, 3.41], [7.31, 9.66, 12.87], [8.46, 2.57, 6.82], [6.97, 9.3, 6.91], [13.27, 6.68, 4.02], [12.24, 9.68, 4.98], [1.5, 2.56, 6.97], [11.4, 7.22, 7.51], [8.81, 7.83, 9.83], [4.99, 5.86, 12.9], [9.09, 3.15, 0.21], [5.92, 8.03, 4.07], [3.96, 10.73, 8.44], [11.05, 4.36, 5.34], [8.16, 13.39, 4.02], [8.21, 6.27, 6.26]]}}, "density": {"method": "The volume that VASP's r²SCAN+rVV10 gave after the learned potential's quench.", "known_error": "It was about 4% under the measured density in 32 chalcogenide glasses and films.", "g_per_cm3": 3.95}, "thermal_conductivity": {"method": "Calculated by the harmonic theory of Allen and Feldman, in r²SCAN+rVV10 without spin, by our plane-wave PAW DFT code. That relaxed the cell's atoms again at its volume, to 0.003 eV/Å, and found its force constants by perturbation theory, at 300 eV and Γ. They were interpolated to 4×4×4 wavevectors, with the long-ranged forces of the Born charges. A mode's diffusivity sums its couplings to the others by the heat flux, and we gave that sum's delta function a Gaussian's standard deviation of 0.58 meV, which is four spacings of the lower half of the modes. The modes have Bose–Einstein statistics, and the structure is frozen at every temperature. Anharmonicity, the long free paths of sound waves, any electrons' heat and a film's interfaces are left out.", "known_error": "It usually reads low, and it failed its check on changes. For about 35 chalcogenide glasses and films at room temperature, it gave a median of about 0.75 of the measured value, and 0.6 to 1.15 for eight in ten. Most bulk selenides read about 0.7, as did Ge₂Sb₂Te₅, the best-measured film, while one laboratory's films and two Te-rich glasses mostly read high. It followed the changes among bulk Ge–Ga–Se glasses, but among like tellurides it did worse than assuming none. Other temperatures are unchecked, and many such glasses soften or crystallise below 600 K.", "at_300_k_w_per_m_k": 0.201, "along_x_y_and_z_at_300_k_w_per_m_k": [0.205, 0.185, 0.212], "by_temperature_w_per_m_k": {"100 K": 0.172, "150 K": 0.188, "200 K": 0.195, "250 K": 0.199, "300 K": 0.201, "400 K": 0.203, "500 K": 0.204, "600 K": 0.205}}, "dielectric_response": {"method": "Perturbation theory in r²SCAN+rVV10 by our DFT code, on one shifted k-point, with the ions' part from the harmonic modes at Γ. One soft mode can dominate that part in a cell.", "known_error": "These weren't checked against measurements, and defect levels in a quenched cell's gap can inflate them. In 99 chalcogenide cells the electronic constant was a median 6% above that of a method in VASP, and the static one 9%. In this cell, the program warned that the k-points may be too few for this response.", "electronic_dielectric_constant": 9.84, "static_dielectric_constant": 14.7, "mean_born_charges_e": {"As": 0.15, "Ge": 2.27, "S": -1.84}}, "run_times": ["r²SCAN+rVV10 relaxation, perturbation theory with a field and Allen–Feldman sums in our DFT code (97 atoms): 575 s on 16 vCPUs (AMD EPYC)."]}